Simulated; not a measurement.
{"formula": "Sc2Hf4In3N3", "space_group": "C2/c", "property": "plasma frequency and Fermi velocity", "method": {"name": "r²SCAN", "program": "The DFT code and BoltzTraP2 26.3.1", "known_error": "In our tests on 28 metals, its plasma frequencies missed the measured ones by 13% in the median and were mostly too high, most of all in the magnets Fe and FeSn, at 1.7 and 2.6 times the measured."}, "notes": ["The sums over the Fermi surface are at 300 K, without spin–orbit coupling. The plasma frequency is Drude's, unscreened. All electrons are taken to have one mean free path λ, which isn't calculated. Correlations that make electrons heavier are left out."], "caution": "Some of these results are doubtful; see the notes after them.", "structure": {"cell": {"a": 9.818, "b": 5.672, "c": 14.908, "beta": 102.68}, "sites": [["Sc", "8f", 0.0536, 0.0817, 0.9164], ["Hf", "8f", 0.1102, 0.4131, 0.0813], ["Hf", "8f", 0.2247, 0.4183, 0.4187], ["In", "4e", 0, 0.5777, 0.25], ["In", "8f", 0.1698, 0.0863, 0.2508], ["N", "4c", 0.25, 0.25, 0], ["N", "8f", 0.0843, 0.2527, 0.5]], "relaxed_in": "r²SCAN", "starting_structure": "a calculated one from the Open Quantum Materials Database"}, "values": {"plasma_frequency_eV": 3.43, "rms_fermi_velocity_1e5_m_per_s": 5.5, "resistivity_times_mean_free_path_1e-16_ohm_m2": 24.1, "lowest_plasma_frequency_eV": 2.12, "highest_plasma_frequency_eV": 3.93, "resistivity_times_mean_free_path_along_best_axis_1e-16_ohm_m2": 18.7, "resistivity_times_mean_free_path_along_worst_axis_1e-16_ohm_m2": 55.7}, "ground_state": {"method": "r²SCAN", "program": "dft", "energy_above_hull_meV_per_atom": 0, "magnetic_order": "none"}, "notes_on_the_results": {"notes": ["The plasma frequency is 3.93 eV along b, 3.93 along a and 2.12 normal to the ab plane, with a root mean square of 3.43. On their own k-mesh, these sums have 0.25 states per eV and atom at the Fermi level.", "The resistivity times λ is 18.7 × 10⁻¹⁶ Ω m² along b, 18.7 along a and 55.7 normal to the ab plane, with a harmonic mean of 24.1.", "A check of the slopes at some points suggests that the interpolation makes the plasma frequency about 4% too low."]}, "run_times": {"this_property": ["r²SCAN single point with band energies, 19 runs (24 atoms, 120 k-points): from 42 s (bands at 57 k-points) to 7.3 min (bands at 1,168 k-points) on 16 vCPUs, summing to 81 min.", "BoltzTraP2, band interpolation and Boltzmann transport, 5 runs (24 atoms): from 4 s (6 bands, 57 irreducible k-points) to 50 s (7 bands, 2,913 irreducible k-points) on 4 vCPUs (AMD EPYC), summing to 70 s.", "BoltzTraP2, band interpolation and Boltzmann transport (24 atoms, 7 bands, 8,174 irreducible k-points): 2.5 min on 32 vCPUs (AMD EPYC).", "Together these used 23 vCPU-hours."]}}